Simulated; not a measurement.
{"series": "Zr(CH3O)(CH3)* → Zr(CH3O)* + CH3*, on the clean faces of conductors", "what_changes": "the face", "about": "These values are gathered from the members' own records, and the series may have further members that aren't given here. A pair of members is compared in the methods that have both. The methods disagree on it if two put it in opposite orders, each by more than any stated margin, and it's otherwise too close to tell if one is within that margin. Signs are counted likewise. A percentage is null where the mean size is within the margin. Agreement between methods doesn't show that they're right.", "quantities": [{"quantity": "the reaction's energy, in eV", "methods_and_checks": ["Plane-wave PAW DFT. rev-vdW-DF2 made the structures and vibrations, from starts that learned potentials proposed, and r²SCAN+rVV10, optB88-vdW and RPBE are single points on those structures. optB88-vdW is close kin to rev-vdW-DF2, so their agreement shows little, and RPBE has no dispersion, so it binds large fragments too weakly. A star marks what is adsorbed. Each fragment is alone in its cell on a clean face, where a film that grows is crowded and rough. Energies are electronic, with no zero-point energy unless they say so. Against 9 binding energies of H, O and small molecules on Ru, Rh and Ir, derived from measurements, the mean absolute error was 0.33 eV (29% of the mean size) in rev-vdW-DF2, 0.49 (43%) in r²SCAN+rVV10, 0.33 (29%) in optB88-vdW and 0.29 (25%) in RPBE. In rev-vdW-DF2, all of them were too strong. RPBE's error is mostly that of NH₃ and two alkanes, which it binds too weakly or not at all. In rev-vdW-DF2, 7 differences between them of over 0.2 eV (0.61 on average) were 25% off, and 100% had the right sign. So rev-vdW-DF2 missed our pass mark (0.2 eV and 25%, with differences under 50% off and 85% right in sign). Trends between faces are barely tested. No measured case had a halogen, a precursor or a large ligand, or was on Mo or a compound. In all 26 whole reactions that were checked against tabulated enthalpies (of metal halides, carbonyls and RuO₄), all four methods put the way from the gaseous precursor to the film too far uphill, by a mean 1.6 to 1.9 eV a molecule (47% to 57% of the mean size). Their spread doesn't show this error, and how it's shared among the steps is unknown."], "members": [{"member": "D0₂₃-ZrAl₃(110)", "rev-vdW-DF2": 0.29, "r²SCAN+rVV10": 0.39, "optB88-vdW": 0.25, "RPBE": 0.06}, {"member": "ZrSi₂(021)", "rev-vdW-DF2": -0.77, "r²SCAN+rVV10": -0.86, "optB88-vdW": -0.75, "RPBE": -0.85}], "agreement": {"margin": 0.05, "all methods but RPBE": {"on_each_member's_sign": {"agree": 2, "disagree": 0}, "on_each_pair's_order": {"agree": 1, "disagree": 0}}, "all methods": {"on_each_member's_sign": {"agree": 2, "disagree": 0}, "on_each_pair's_order": {"agree": 1, "disagree": 0}}, "r²SCAN+rVV10 against rev-vdW-DF2": {"on_each_member's_sign": {"agree": 2, "disagree": 0}, "on_each_pair's_order": {"agree": 1, "disagree": 0}, "mean_difference": 0.005, "mean_absolute_difference_as_percent_of_the_mean_size": 17.9, "mean_absolute_difference_in_changes_between_members_as_percent_of_their_mean_size": 17.9}, "optB88-vdW against rev-vdW-DF2": {"on_each_member's_sign": {"agree": 2, "disagree": 0}, "on_each_pair's_order": {"agree": 1, "disagree": 0}, "mean_difference": -0.01, "mean_absolute_difference_as_percent_of_the_mean_size": 5.7, "mean_absolute_difference_in_changes_between_members_as_percent_of_their_mean_size": 5.7}, "RPBE against rev-vdW-DF2": {"on_each_member's_sign": {"agree": 2, "disagree": 0}, "on_each_pair's_order": {"agree": 1, "disagree": 0}, "mean_difference": -0.155, "mean_absolute_difference_as_percent_of_the_mean_size": 29.2, "mean_absolute_difference_in_changes_between_members_as_percent_of_their_mean_size": 14.2}}}, {"quantity": "the barrier, as the rise from the reactants to the highest of them, the top and the products, in eV", "methods_and_checks": ["Plane-wave PAW DFT. rev-vdW-DF2 made the structures and vibrations, from starts that learned potentials proposed, and r²SCAN+rVV10, optB88-vdW and RPBE are single points on those structures. optB88-vdW is close kin to rev-vdW-DF2, so their agreement shows little, and RPBE has no dispersion, so it binds large fragments too weakly. A star marks what is adsorbed. Each fragment is alone in its cell on a clean face, where a film that grows is crowded and rough. Energies are electronic, with no zero-point energy unless they say so. Against 15 barriers of small molecules on Ru, Rh, Ir and NiAl, derived from measurements (three are those of functionals that match molecular beams, one of them RPBE), the mean absolute error was 0.41 eV (46% of the mean size) in rev-vdW-DF2, 0.50 (55%) in r²SCAN+rVV10, 0.35 (39%) in optB88-vdW and 0.16 (18%) in RPBE. On average rev-vdW-DF2 put the 7 from the gas 0.56 eV (77%) too low, the 5 splittings on the surface 0.29 eV (31%) too low and the 3 recombinations 0.28 eV (22%) too high. In rev-vdW-DF2, 29 differences between them of over 0.2 eV (0.87 on average) were 58% off, and 86% had the right sign. So rev-vdW-DF2 missed our pass mark (0.2 eV and 25%, with differences under 50% off and 85% right in sign). RPBE met it. Trends between faces are barely tested. No measured case had a halogen, a precursor or a large ligand, or was on Mo or a silicide. In all 26 whole reactions that were checked against tabulated enthalpies (of metal halides, carbonyls and RuO₄), all four methods put the way from the gaseous precursor to the film too far uphill, by a mean 1.6 to 1.9 eV a molecule (47% to 57% of the mean size). Their spread doesn't show this error, and how it's shared among the steps is unknown."], "members": [{"member": "D0₂₃-ZrAl₃(110)", "note": "On a rigid slab the saddle has no imaginary mode, so its lowest one is left out of the rates.", "rev-vdW-DF2": 0.77, "r²SCAN+rVV10": 0.89, "optB88-vdW": 0.73, "RPBE": 0.65}, {"member": "ZrSi₂(021)", "rev-vdW-DF2": 0.25, "r²SCAN+rVV10": 0.26, "optB88-vdW": 0.22, "RPBE": 0.16}], "agreement": {"margin": 0.05, "all methods but RPBE": {"on_each_member's_sign": {"agree": 2, "disagree": 0}, "on_each_pair's_order": {"agree": 1, "disagree": 0}}, "all methods": {"on_each_member's_sign": {"agree": 2, "disagree": 0}, "on_each_pair's_order": {"agree": 1, "disagree": 0}}, "r²SCAN+rVV10 against rev-vdW-DF2": {"on_each_member's_sign": {"agree": 2, "disagree": 0}, "on_each_pair's_order": {"agree": 1, "disagree": 0}, "mean_difference": 0.065, "mean_absolute_difference_as_percent_of_the_mean_size": 12.7, "mean_absolute_difference_in_changes_between_members_as_percent_of_their_mean_size": 21.2}, "optB88-vdW against rev-vdW-DF2": {"on_each_member's_sign": {"agree": 2, "disagree": 0}, "on_each_pair's_order": {"agree": 1, "disagree": 0}, "mean_difference": -0.035, "mean_absolute_difference_as_percent_of_the_mean_size": 6.9, "mean_absolute_difference_in_changes_between_members_as_percent_of_their_mean_size": 1.9}, "RPBE against rev-vdW-DF2": {"on_each_member's_sign": {"agree": 2, "disagree": 0}, "on_each_pair's_order": {"agree": 1, "disagree": 0}, "mean_difference": -0.105, "mean_absolute_difference_as_percent_of_the_mean_size": 20.6, "mean_absolute_difference_in_changes_between_members_as_percent_of_their_mean_size": 5.8}}}]}